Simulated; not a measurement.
{"material": "amorphous Zn₅₀Hf₂₅Mg₂₅ oxide", "nominal_atomic_percent": {"Hf": 11.11, "Mg": 11.11, "O": 55.56, "Zn": 22.22}, "how_its_cells_were_made": "The learned potential PET-MAD-S 1.6 cooled 6 melts of about 99 atoms (starting temperature 3700 to 4200 K) at 82 to 270 K/ps, with its pressure corrected to DFT's, to 45% of their starting temperature, and then to 300 K in a few ps. VASP, in r²SCAN+rVV10 without spin, then relaxed each glass's atoms and volume at 0 K. Springs kept the hot anions from pairing. So fast a quench leaves more disorder than a real glass has, and the composition may really crystallise or unmix.", "cell": "Number 5 of 6. One cell's values scatter about the glass's.", "atoms_in_the_cell": {"Hf": 11, "Mg": 11, "O": 55, "Zn": 22}, "structure": {"method": "A learned potential's quench, last relaxed in r²SCAN+rVV10 by our DFT code.", "cubic_cell_side_angstrom": 10.783, "positions_angstrom": {"Hf": [[4.06, 9.11, 4.01], [1.12, 9.88, 6.79], [8.33, 2.79, 6.4], [8.27, 5.86, 6.44], [2.75, 5.41, 0.42], [1.52, 10.38, 9.97], [6.03, 4.6, 9.09], [7.62, 7.88, 9.67], [10.35, 7.57, 1.35], [3.81, 2.29, 10.13], [3.73, 4.28, 6.67]], "Mg": [[0.79, 4.52, 5.75], [9.78, 0.31, 1.46], [3.38, 1.21, 5.21], [0.53, 1.9, 4.5], [8.59, 9.12, 6.85], [0.88, 1.95, 7.74], [4.98, 9.86, 10.13], [8.33, 5.23, 0.8], [1.22, 4.41, 8.93], [10.19, 7.37, 4.79], [2.56, 0.65, 1.88]], "O": [[2.42, 5.88, 9.2], [4.7, 3.14, 8.28], [9.61, 3.57, 1.25], [2.37, 1.3, 9.14], [5.21, 8.39, 5.62], [3.73, 7.45, 2.96], [7.84, 1.62, 7.94], [0.87, 3.88, 3.89], [4.73, 0.59, 6.72], [10.38, 8.91, 6.03], [7.72, 9.95, 5.33], [10.21, 2.71, 6.03], [6.41, 8.82, 0.19], [7.57, 4.45, 5.09], [9.19, 9.22, 1.48], [1.5, 0.93, 6.11], [4.6, 4.28, 10.59], [5.32, 0.96, 9.84], [7.64, 7.41, 7.5], [0.83, 0.78, 0.76], [4.79, 0.28, 3.96], [2.73, 9.4, 5.59], [4.0, 1.87, 1.32], [2.17, 9.13, 8.36], [1.89, 3.66, 7.25], [0.1, 0.07, 8.38], [9.02, 6.86, 10.61], [8.97, 1.34, 10.73], [8.17, 7.09, 4.8], [5.93, 8.81, 2.87], [7.36, 3.84, 10.45], [10.19, 5.85, 6.14], [7.49, 0.67, 2.27], [4.83, 8.62, 8.55], [7.29, 1.78, 5.06], [4.33, 3.13, 5.19], [2.47, 9.75, 2.84], [5.24, 5.5, 7.25], [3.5, 4.76, 2.34], [3.78, 7.22, 0.33], [10.56, 3.12, 9.01], [3.24, 10.12, 0.2], [9.32, 6.03, 2.43], [6.4, 3.07, 2.52], [6.6, 5.87, 1.87], [0.31, 7.96, 3.23], [7.82, 4.33, 7.74], [2.02, 3.57, 10.64], [1.02, 5.95, 1.22], [0.91, 8.67, 0.27], [2.27, 1.57, 3.6], [8.27, 9.5, 8.71], [2.61, 5.52, 5.54], [10.26, 0.52, 3.47], [6.28, 6.42, 9.62]], "Zn": [[9.03, 0.34, 9.14], [5.36, 4.38, 1.62], [2.67, 3.29, 3.11], [6.09, 3.24, 4.4], [6.85, 8.4, 4.49], [0.65, 9.79, 3.49], [5.41, 7.39, 1.49], [7.92, 2.45, 1.3], [10.73, 4.65, 2.43], [5.53, 1.26, 2.39], [5.86, 1.39, 8.08], [0.21, 2.6, 0.16], [3.04, 6.0, 3.83], [5.6, 7.37, 7.25], [8.73, 2.97, 9.43], [8.42, 0.43, 4.01], [6.11, 0.21, 5.46], [3.23, 7.59, 9.15], [2.63, 8.48, 1.33], [7.32, 9.6, 1.72], [4.05, 9.61, 7.11], [7.7, 5.71, 3.44]]}}, "density": {"method": "The volume that VASP's r²SCAN+rVV10 gave after the learned potential's quench.", "known_error": "It was 4% from the measured density (root mean square) in 45 oxide glasses and dense films.", "g_per_cm3": 6.03}, "thermal_conductivity": {"method": "Calculated by the harmonic theory of Allen and Feldman, in r²SCAN+rVV10 without spin, by our plane-wave PAW DFT code. That relaxed the cell's atoms again at its volume, to 0.003 eV/Å, and found its force constants by perturbation theory, at 500 eV and Γ. They were interpolated to 4×4×4 wavevectors, with the long-ranged forces of the Born charges. A mode's diffusivity sums its couplings to the others by the heat flux, and we gave that sum's delta function a Gaussian's standard deviation of 1.1 meV, which is four spacings of the lower half of the modes. The modes have Bose–Einstein statistics, and the structure is frozen at every temperature. Anharmonicity, the long free paths of sound waves, any electrons' heat and a film's interfaces are left out.", "known_error": "It usually reads low, and it failed its check on films. For about 55 bulk oxide glasses at room temperature, it gave a median 0.8 of the measured value, and 0.65 to 1.1 for eight in ten. About a quarter of those were measured as diffusivities, which we multiplied by our own heat capacities. For 19 oxide and nitride films the median was 0.8 too, but that range was 0.5 to 1.6, and it predicted the changes between one laboratory's films no better than assuming none. In–Zn and In–Ga–Zn oxides read 0.45 to 0.75, and no oxide of Hf or Zr could be checked. Other temperatures are nearly unchecked, and the cold values can be much lower still, as Si₃N₄'s was at 100 K.", "at_300_k_w_per_m_k": 0.775, "along_x_y_and_z_at_300_k_w_per_m_k": [0.758, 0.796, 0.77], "by_temperature_w_per_m_k": {"100 K": 0.42, "150 K": 0.559, "200 K": 0.657, "250 K": 0.727, "300 K": 0.775, "400 K": 0.834, "500 K": 0.866, "600 K": 0.885}}, "dielectric_response": {"method": "Perturbation theory in r²SCAN+rVV10 by our DFT code, on a shifted 2×2×2 mesh, with the ions' part from the harmonic modes at Γ. One soft mode can dominate that part in a cell.", "known_error": "These weren't themselves checked against measurements. In 356 oxide cells both constants were a median 2% above those of a method in VASP, whose static constant erred by about 25% against measured oxides. That one was 1.6 to 1.8 times too high for five of nine films with much La or Zr, and only 0.4 to 0.6 of the four highest measured constants, those of Nb₂O₅, SrTa₂O₆, LaLuO₃ and a bismuth borate.", "electronic_dielectric_constant": 3.69, "static_dielectric_constant": 12.5, "mean_born_charges_e": {"Hf": 4.59, "Mg": 2.05, "O": -2.15, "Zn": 2.05}}, "notes_on_the_results": {"remarks": ["1 of the 6 melts showed Bragg peaks at first, and ended amorphous only when cooled again, faster."]}, "run_times": ["r²SCAN+rVV10 relaxation, perturbation theory with a field and Allen–Feldman sums in our DFT code (99 atoms): 694 s on 16 vCPUs (AMD EPYC)."]}